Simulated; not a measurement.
{"formula": "Cs2Rb3IO6", "space_group": "C2/m", "property": "band gap under pressure", "method": {"name": "r²SCAN, from cells of slightly less and more volume with the shape and atoms relaxed, at 0 K", "program": "dft", "known_error": "In our tests of r²SCAN on nine mostly stiff crystals without moments, the gap's dE/d ln V was on average 1.0 eV from the measured one and its dE/dP 7 meV per GPa, though a soft crystal's error per GPa can be many times that."}, "notes": ["The slopes leave out spin–orbit coupling, which can change them.", "The remaining notes are on the crystal's structure and ground state.", "The gap in r²SCAN is typically 20 to 30% too narrow, by our tests."], "structure": {"cell": {"a": 6.804, "b": 11.67, "c": 6.737, "beta": 111.98}, "sites": [["Cs", "4g", 0, 0.3249, 0], ["Rb", "2a", 0, 0, 0], ["Rb", "4h", 0, 0.1655, 0.5], ["I", "2d", 0, 0.5, 0.5], ["O", "4i", 0.3362, 0, 0.6772], ["O", "8j", 0.1805, 0.3841, 0.6775]], "relaxed_in": "r²SCAN", "starting_structure": "a calculated one from the Open Quantum Materials Database"}, "values": {"gap_slope_with_pressure_meV_per_GPa": 135, "gap_slope_with_log_volume_eV": -5.2, "least_direct_gap_slope_with_log_volume_eV": -4.94, "hydrostatic_bulk_modulus_GPa": 38.5}, "ground_state": {"method": "r²SCAN", "program": "dft", "energy_above_hull_meV_per_atom": 0, "band_gap_eV": 2.38, "band_gap_with_spin_orbit_eV": 2.38, "magnetic_order": "none"}, "notes_on_the_results": {"notes": ["With 2% less and more volume (steps of 0.02 in ln V), and the shape and atoms relaxed, the pressure changes by +0.81 and −0.73 GPa, which is a bulk modulus of 38.5 GPa. Each 1% of volume changes a by 0.30%, b by 0.36% and c by 0.38%, and the angles too.", "The r²SCAN gap changes by +105 meV when squeezed and by −103 meV when stretched, so dE/d ln V is −5.20 eV and dE/dP is 135.3 meV per GPa.", "The least direct gap changes by +100 meV when squeezed and by −98 meV when stretched, so its dE/d ln V is −4.94 eV and its dE/dP is 128.5 meV per GPa."]}, "run_times": {"this_property": ["r²SCAN relaxation in a fixed cell, 9 runs (12 atoms, 180 k-points): from 6 s (2 steps) to 24 s (4 steps) on 16 vCPUs, summing to 2.1 min.", "r²SCAN single point with band energies, 3 runs (12 atoms, 36 k-points): from 19 s (bands at 45 k-points) to 21 s (bands at 59 k-points) on 4 vCPUs (Intel Xeon), summing to 61 s.", "Together these used 38 vCPU-minutes."]}}